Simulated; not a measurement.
{"formula": "Mg6PtIn", "space_group": "R-3m", "property": "plasma frequency and Fermi velocity", "method": {"name": "r²SCAN", "program": "The DFT code and BoltzTraP2 26.3.1", "known_error": "In our tests on 28 metals, its plasma frequencies missed the measured ones by 13% in the median and were mostly too high, most of all in the magnets Fe and FeSn, at 1.7 and 2.6 times the measured."}, "notes": ["BoltzTraP2 interpolated the bands from 1030 irreducible k-points. The sums over the Fermi surface are at 300 K, without spin–orbit coupling. The plasma frequency is Drude's, unscreened. All electrons are taken to have one mean free path λ, which isn't calculated. Correlations that make electrons heavier are left out."], "values": {"plasma_frequency_eV": 5.67, "rms_fermi_velocity_1e5_m_per_s": 9.07, "resistivity_times_mean_free_path_1e-16_ohm_m2": 14.6, "lowest_plasma_frequency_eV": 5.14, "highest_plasma_frequency_eV": 5.92, "resistivity_times_mean_free_path_along_best_axis_1e-16_ohm_m2": 13.3, "resistivity_times_mean_free_path_along_worst_axis_1e-16_ohm_m2": 17.8}, "structure": {"cell": {"a": 4.784, "c": 23.505}, "sites": [["Mg", "6c", 0, 0, 0.117], ["Mg", "6c", 0, 0, 0.2511], ["Mg", "6c", 0, 0, 0.3695], ["Pt", "3a", 0, 0, 0], ["In", "3b", 0, 0, 0.5]], "relaxed_in": "r²SCAN", "starting_structure": "a calculated one from the Alexandria database"}, "ground_state": {"method": "r²SCAN", "program": "dft", "energy_above_hull_meV_per_atom": 73, "magnetic_order": "none"}, "notes_on_the_results": {"notes": ["The plasma frequency is 5.92 eV in the ab plane and 5.14 along c, with a root mean square of 5.67. On their own k-mesh, these sums have 0.29 states per eV and atom at the Fermi level.", "The resistivity times λ is 13.3 × 10⁻¹⁶ Ω m² in the ab plane and 17.8 along c, with a harmonic mean of 14.6."]}, "run_times": {"this_property": ["r²SCAN single point with band energies, 2 runs (8 atoms, 256 k-points): 14 s (bands at 58 k-points) and 21 s (bands at 144 k-points) on 4 vCPUs (Intel Xeon).", "r²SCAN single point with band energies, 5 runs (8 atoms, 256 k-points): from 8 s (bands at 320 k-points) to 21 s (bands at 1,030 k-points) on 16 vCPUs (Intel Xeon), summing to 59 s.", "BoltzTraP2, band interpolation and Boltzmann transport, 4 runs (8 atoms, 6 bands): from 11 s (58 irreducible k-points) to 17 s (1,030 irreducible k-points) on 4 vCPUs (AMD EPYC), summing to 53 s.", "Together these used 22 vCPU-minutes."]}}